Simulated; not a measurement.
{"formula": "V2O3(OH)2", "space_group": "C2/m", "property": "one free layer's structure and bands, and the energy to peel it off the crystal", "method": {"name": "r²SCAN+U+rVV10 (U = 1 eV on V), with HSE06 for the gap that is marked so", "program": "dft", "known_error": "Layers with moments or a Hubbard U are all but untested against measurement, and in our tests of r²SCAN+rVV10 on others its exfoliation energies lay within the wide scatter of measurements for three crystals and 35% under the one measurement for a fourth, the gaps of 11 monolayers were on average a fifth narrower than tunnelling spectra give on a substrate (which itself narrows them), and the ionisation energies of three dichalcogenides were within 0.15 eV of the usual values on a substrate, so that with the narrow gaps their affinities came out 0.4 to 0.6 eV too large, while wide-gap BN's ionisation energy was 1.5 eV too small. Those tests were all without HSE06."}, "notes": ["The layers touch through hydrogen atoms and may be held by hydrogen bonds, which hold none of the crystals in our tests.", "Here k is in the reciprocal vectors of the layer's cell.", "The layer's gap and levels depend on the Hubbard U, and on the program: in our tests on three such layers, two programs' gaps differed by 0.03 to 0.5 eV.", "The layer's values leave out spin–orbit coupling.", "The free layer keeps the order of spins that it has within the crystal, and no other was tried.", "The shortest contact between the crystal's layers is O–H.", "The layer was relaxed with about 14 Å of vacuum between its images, keeping its symmetry, and wasn't tested for distortions or unstable vibrations. Its cell is converged to about 0.3% by its stress, with any steps made between relaxations in fixed cells.", "The space group and the ground state are the bulk crystal's, as are the sizes of the errors in the later notes, though their warnings about the method hold for the layer too.", "The remaining notes are on the crystal's structure and ground state.", "r²SCAN+U+rVV10 can choose the wrong magnetic order, or give one to a crystal that really has none.", "A U can give moments to a compound with one d electron that really has none, as it does the metal SrVO₃, and VO₂, whose ions really pair."], "caution": "Some of these results are doubtful; see the notes after them.", "values": {"exfoliation_energy_meV_per_Å2": 60.2, "exfoliation_energy_meV_per_atom": 116, "exfoliation_energy_without_relaxing_the_layer_meV_per_Å2": 77.4, "layer_band_gap_eV": 0.74, "layer_gap_is_direct": false, "layer_least_direct_gap_within_one_spin_eV": 0.89, "layer_valence_top_at": "a point near k = (0.24, −0.11)", "layer_conduction_bottom_at": "k = (0, 0.5)", "layer_band_gap_hse06_eV": 2.34, "layer_ionisation_energy_eV": 5.17, "layer_electron_affinity_eV": 4.43, "layer_magnetic_order": "ferromagnetic", "layer_net_moment_μB_per_formula_unit": 2.0, "layer_thickness_between_outermost_nuclei_Å": 4.8, "layer_strain_when_freed_percent": {"least": -0.8, "greatest": 2.2}, "layer_spacing_in_the_crystal_Å": 4.91, "shortest_contact_between_layers_Å": 1.6}, "structure": {"free_layer": {"layer_group_in_its_standard_setting": "c2/m11", "cell": {"a": 2.97, "b": 6.109, "gamma": 104.07}, "columns": ["element", "x", "y", "height_Å", "moment_within_its_sphere_μB"], "atoms": [["V", 0.354, 0.7079, -0.379, 0.8], ["V", 0.646, 0.2921, 0.379, 0.8], ["O", 0.8658, 0.7315, -1.704, 0.0], ["O", 0.1909, 0.3818, -0.749, -0.03], ["O", 0.5, 0.0, 0.0, -0.1], ["O", 0.8091, 0.6182, 0.749, -0.03], ["O", 0.1343, 0.2685, 1.704, 0.0], ["H", 0.8096, 0.6193, -2.399, 0.0], ["H", 0.1904, 0.3807, 2.399, 0.0]], "relaxed_in": "r²SCAN+U+rVV10 (U = 1 eV on V)"}, "bulk_crystal": {"cell": {"a": 11.591, "b": 2.995, "c": 4.919, "beta": 92.39}, "sites": [["V", "4i", 0.1441, 0, 0.8905], ["O", "2a", 0, 0, 0], ["O", "4i", 0.3116, 0, 0.8629], ["O", "4i", 0.3698, 0, 0.3604], ["H", "4i", 0.3558, 0, 0.5601]], "relaxed_in": "r²SCAN+U+rVV10 (U = 1 eV on V)", "starting_structure": "a calculated one from the Materials Project"}}, "ground_state": {"method": "r²SCAN+U+rVV10", "program": "dft", "energy_above_hull_meV_per_atom": 43, "magnetic_order": "ferromagnetic", "kind_of_order_is_decided_in_this_method": false}, "notes_on_the_results": {"notes": ["The layer changes its shape when it's freed, with atoms moving by up to 0.6 Å.", "Where the edges lie is less sure than the gap, since other valleys may come close.", "In HSE06, by the DFT code, at the same positions and without spin–orbit coupling, the layer's gap is 2.34 eV. The crystal's gap in HSE06 is 2.30 eV.", "Its electrons with a Hubbard U keep the orbitals that they fill in the crystal.", "The remaining notes are on the crystal's structure and ground state.", "The magnetic order is undecided, since the lowest states are too close to rank with confidence.", "The gap depends on the order: in r²SCAN+U+rVV10 and on the same k-points, another state, with opposed spins and no net moment, has a gap that is 0.11 eV wider."]}, "run_times": {"this_property": ["r²SCAN+U+rVV10 single point, 8 runs (9 atoms, spin-polarised): from 12 s to 16 s (both of those: 528 k-points) on 16 vCPUs (AMD EPYC), summing to 1.8 min.", "r²SCAN+U+rVV10 single point (9 atoms, 55 k-points, spin-polarised, cell with vacuum): 36 s on 4 vCPUs (AMD EPYC).", "r²SCAN+U+rVV10 relaxation in a fixed cell, 6 runs (9 atoms, spin-polarised): from 19 s (66 k-points, cell with vacuum, 5 steps) to 43 s (66 k-points, cell with vacuum, 9 steps) on 16 vCPUs (AMD EPYC), summing to 2.5 min.", "r²SCAN+U+rVV10 single point with band energies, 2 runs (9 atoms, 55 k-points, spin-polarised, cell with vacuum): 25 s (bands at 42 k-points) and 41 s (bands at 122 k-points) on 16 vCPUs (AMD EPYC).", "HSE06 single point with band energies, 2 runs (9 atoms, spin-polarised): 42 s (40 k-points, bands at 5 k-points, cell with vacuum) and 43 s (135 k-points, bands at 9 k-points) on 16 vCPUs (AMD EPYC).", "Together these used 1.9 vCPU-hours."]}}